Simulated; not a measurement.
{"formula": "NbOCl2", "space_group": "C2/m", "property": "orbital make-up of the electronic states", "method": {"name": "r²SCAN+rVV10, with Löwdin's projections of the states", "program": "our DFT code", "known_error": "In our tests on 61 crystals, our DFT code and VASP agreed within 0.05 eV on a centre and 1 point on a share nine times in ten, but another choice of orbitals often changes a share by 10 to 60% of itself, and typically moves a centre by 0.1 eV, or by 0.3 for an early metal's d and 0.7 for a metal's p."}, "notes": ["Our DFT code projects the states on free atoms' orbitals, made orthogonal by Löwdin's method, and our own script averages over energy, so counts and shares are approximate.", "A shell's centre is the mean energy of the middle 80% of its filled states, over all its element's atoms, and its marks are the means around their 10% and 90% points. Its count includes its share of the bonds, so a formally empty shell has one too.", "What a shell has below the lowest energy that is counted, as in the 2s bands of N, O and F, is left out, so its count can be short.", "Energies are from the valence-band top, and states are counted down to −12 eV. A shell may have gaps between its marks, so its centre is a mean and needn't be a level. Weight in a distant band can pull a mark far out, and the centre too.", "The shares of the highest filled and the lowest empty state are means over any states that are degenerate with them. Those within 0.3 eV can differ, since a flatter band nearby can outweigh that state.", "The rest of the states lies in shells that aren't named, such as most elements' outer s, or in no orbital, as between the atoms. Most metals' empty p shells aren't projected on, so their neighbours' counts and shares take in part of that weight."], "caution": "The crystal's structure or ground state is in some doubt; see the notes after the results.", "values": {"filled_shells": {"Nb 4d": {"electrons_per_atom": 3.1, "centre_eV": -3.46, "lower_mark_eV": -5.8, "upper_mark_eV": 0.0}, "O 2p": {"electrons_per_atom": 4.8, "centre_eV": -3.79, "lower_mark_eV": -6.0, "upper_mark_eV": -2.1}, "Cl 3p": {"electrons_per_atom": 5.3, "centre_eV": -3.51, "lower_mark_eV": -5.2, "upper_mark_eV": -2.1}}, "shares_within_0.3_eV_of_the_valence_band_top_percent": {"Nb 4d": 81, "Cl 3p": 16, "the rest": 4}, "shares_within_0.3_eV_of_the_conduction_band_bottom_percent": {"Nb 4d": 84, "Cl 3p": 13, "O 2p": 2, "the rest": 1}, "shares_of_the_highest_filled_state_percent": {"Nb 4d": 80, "Cl 3p": 16, "the rest": 3}, "shares_of_the_lowest_empty_state_percent": {"Nb 4d": 86, "Cl 3p": 12, "O 2p": 1, "the rest": 1}}, "structure": {"cell": {"a": 12.937, "b": 3.83, "c": 6.707, "beta": 105.64}, "sites": [["Nb", "4i", -0.0001, 0, 0.2187], ["O", "4i", 0.4976, 0, 0.2285], ["Cl", "4i", 0.1353, 0, 0.5687], ["Cl", "4i", 0.1562, 0, 0.0828]], "relaxed_in": "r²SCAN+rVV10", "starting_structure": "a calculated one from the Open Quantum Materials Database"}, "ground_state": {"method": "r²SCAN+rVV10", "program": "our DFT code", "energy_above_hull_meV_per_atom": 0, "magnetic_order": "none"}, "notes_on_the_results": {"notes": ["The remaining notes are on the crystal's structure and ground state.", "At its size, the gap in r²SCAN+rVV10 is typically 20 to 40% too narrow, by our tests, and can be under half the real one."]}, "run_times": {"this_property": ["Our DFT code, r²SCAN+rVV10 single point with density of states (8 atoms, 320 k-points, 2,025-point k-mesh for the density of states): 26 s on 16 vCPUs (AMD EPYC)."]}}